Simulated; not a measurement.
{"material": "amorphous SiO₂/largely crystalline HfO₂ with an oxide layer of 75% V and 25% Y", "family": "dipole layers between amorphous silica and largely crystalline hafnia", "design": {"dopant": "V", "codopant": "Y", "share": 25}, "added_cations_1e14_per_cm2": {"V": 5.44, "Y": 1.81}, "method": "Learned potentials made this structure. NEP89 quenched the two films, and PET-MAD relaxed them, and then, with every mass set to 25 u, melted the middle of the stack at 5000 K, held it at 3200 K for 4.5 ps, cooled it to 1400 K in 9 ps and then to 100 K, and relaxed it. r²SCAN at 500 eV (PAW, Γ point, dipole correction) then relaxed it for up to 12 steps, towards 0.12 eV/Å. Atoms tagged 0 stayed where the potentials put them, and those tagged 2 moved as one body. The undoped stacks' and crystalline oxides' values were calculated beforehand in the DFT code, with the same PAW files. A threshold shift is the vacuum step of a blank, which is the same stack with a layer of HfO₂, less this stack's.", "check_against_measurements": "This method missed its check: for six elements, differences between mean shifts were 0.32 V off, where 0.25 was allowed and predicting no change gives 0.44. That supports a large change's direction, and not its size. The other quantities are unchecked. No measured shift was compared for V. Measured with Y alone, in other stacks: −0.14 V for 0.1 nm of its oxide, and −0.22 V for 0.7 nm (Zheng et al., IEEE Transactions on Electron Devices, 2022).", "limits": "There is no silicon channel, gate metal or fixed charge, and the layer was put at the interface by hand. The potentials have no explicit long-range electrostatics. PET-MAD's energies favour large dipoles more than r²SCAN's do, so it probably exaggerates differences between layers. The slab's free faces can set its gap. The melt's height is fixed by an assumed volume for each oxide, which the added thickness mostly repeats.", "note": "This is one small glass. Its step scatters from glass to glass by 0.6 to 1.2 V, depending on the layer, so only the mean of many is a prediction. A state's shares are as the DFT code divides it among the atoms, and another division would give other shares.", "zero_of_the_shifts": "The blank only adds HfO₂ to HfO₂, which should shift nothing, yet its vacuum step lies 0.26 ± 0.05 V from that of the stack with no layer, for an unknown cause. So the zero of these shifts is unsure by about that much, and those from the blank were mostly more negative than the measured ones.", "threshold_shift_of_all_cells_V": {"mean": -0.318, "standard_error": 0.074, "cells": 126, "mean_from_the_stack_with_no_layer": -0.05}, "r2SCAN": {"vacuum_step_hafnia_less_silica_eV": -1.728, "slab_gap_eV": 2.137, "highest_filled_state_shares": {"Si": 0.0, "O": 0.95, "Hf": 0.05, "V": 0.01, "Y": 0.0}, "lowest_empty_state_shares": {"Si": 0.01, "O": 0.28, "Hf": 0.01, "V": 0.7, "Y": 0.01}, "threshold_shift_V": -0.674, "largest_force_left_eV_per_angstrom": 0.115, "dopants": {"V": {"effective_coordination_number": 3.83, "oxygen_bond_angstrom": 1.704, "share_of_its_oxygens_on_Si": 0.26, "share_of_its_oxygens_on_Hf": 0.52}, "Y": {"effective_coordination_number": 5.4, "oxygen_bond_angstrom": 2.244, "share_of_its_oxygens_on_Si": 0.08, "share_of_its_oxygens_on_Hf": 0.67}}, "Si_O_Si_bridges": 44, "oxygens_on_one_Si": 8, "O_O_bonds": 0}, "structure_from_the_learned_potentials": {"cell_angstrom": [10.5, 10.5, 30.0], "elements": "Si O O O O O Si Si Si O O Si O O O O Si O Si O O Si Si O O O Si O O Si O O Si Si O Si O Si O O Si Si Si O O O O O Si O O O O O O O O O Si O O O Si O Si O Si O O O Si O Hf Hf Hf O O O O O O O O O O O O Hf Hf Hf O O Hf Hf Hf O Hf Hf O Hf Hf O O O O O Hf O O O Hf Hf O Hf O O O Hf O Hf O O O O O O O O Hf O O O O O O Hf Hf Hf O Hf O O O O O V V O V Y O O O O O O O O O Y O O O V O O V O V O", "tags": "11100010111010010101100000010100011110001100100101010010101101101001010122221122211221111112112221212121112211112111221221111222221221212221112211111111111111111111111111", "positions_angstrom": [[8.166, 5.418, 11.42], [8.963, 5.141, 9.999], [6.885, 8.769, 9.546], [1.648, 9.165, 5.733], [3.771, 7.743, 5.355], [7.476, 1.032, 5.996], [6.576, 0.176, 12.162], [8.667, 5.42, 8.409], [5.53, 4.52, 12.304], [6.585, 9.044, 12.134], [5.079, 0.687, 12.472], [5.131, 8.196, 6.142], [8.983, 8.736, 11.103], [7.151, 5.95, 8.289], [3.136, 3.356, 7.298], [7.176, 8.393, 18.431], [9.757, 3.975, 6.387], [5.86, 5.806, 18.48], [4.71, 3.02, 7.27], [3.432, 1.893, 10.804], [2.494, 3.954, 9.53], [0.182, 9.459, 6.349], [2.316, 7.725, 6.051], [6.136, 0.165, 8.018], [9.752, 8.157, 6.012], [8.655, 4.036, 7.575], [6.038, 0.501, 6.459], [2.886, 9.867, 11.717], [9.465, 2.635, 5.582], [3.925, 3.226, 10.003], [4.958, 1.707, 6.332], [1.26, 6.576, 5.632], [10.224, 6.617, 6.197], [2.597, 8.321, 11.245], [2.316, 8.548, 15.78], [3.978, 0.462, 11.279], [8.989, 5.68, 12.753], [5.891, 5.716, 7.3], [1.317, 1.88, 8.6], [0.708, 3.971, 7.104], [6.192, 10.228, 9.51], [3.96, 8.697, 15.757], [0.189, 0.71, 8.759], [9.818, 6.382, 7.768], [5.273, 6.038, 12.87], [0.458, 9.828, 7.925], [9.933, 0.17, 5.633], [4.67, 10.234, 10.02], [9.016, 1.282, 6.35], [10.099, 7.827, 16.689], [6.062, 6.858, 6.126], [10.491, 0.304, 10.306], [9.345, 1.273, 7.97], [4.539, 5.926, 8.192], [3.439, 7.735, 9.983], [2.402, 7.455, 7.662], [7.253, 6.722, 11.077], [9.585, 5.311, 5.459], [10.362, 9.52, 11.298], [4.553, 4.266, 11.043], [4.741, 8.423, 7.713], [2.933, 7.298, 12.423], [7.446, 8.275, 10.977], [5.104, 2.772, 8.815], [4.023, 6.848, 13.521], [5.697, 9.625, 5.636], [1.774, 3.389, 8.169], [2.706, 1.434, 18.096], [5.662, 4.224, 6.701], [7.035, 4.285, 11.756], [3.788, 7.325, 8.468], [6.992, 0.641, 10.64], [4.578, 4.495, 24.205], [8.078, 9.748, 24.223], [6.328, 1.831, 23.108], [8.078, 0.716, 22.831], [4.714, 8.032, 19.418], [5.892, 4.561, 20.792], [6.329, 8.453, 24.592], [4.579, 3.242, 22.62], [8.081, 8.497, 22.638], [4.661, 7.652, 16.786], [6.995, 0.867, 17.933], [6.326, 5.642, 24.638], [6.324, 0.397, 24.644], [2.951, 7.287, 21.05], [7.529, 10.197, 20.43], [1.131, 4.143, 20.705], [4.721, 6.153, 20.289], [8.135, 1.518, 20.077], [6.65, 6.975, 20.978], [4.578, 0.715, 22.823], [7.55, 4.611, 17.492], [1.065, 0.966, 19.308], [4.577, 9.749, 24.22], [1.077, 0.716, 22.824], [1.078, 4.497, 24.21], [7.964, 5.041, 20.666], [4.58, 8.495, 22.637], [4.048, 9.373, 20.61], [8.076, 4.495, 24.209], [8.592, 5.974, 18.93], [2.828, 0.399, 24.641], [6.16, 4.412, 16.001], [9.683, 7.183, 21.111], [0.902, 5.919, 19.672], [2.829, 7.085, 23.117], [9.824, 3.203, 24.584], [1.57, 7.807, 18.327], [2.125, 9.824, 20.23], [4.661, 2.856, 20.459], [10.439, 6.141, 17.867], [9.831, 8.456, 24.594], [8.201, 8.435, 20.249], [10.047, 9.167, 19.668], [0.997, 8.41, 11.008], [8.078, 5.971, 22.825], [9.827, 1.834, 23.112], [3.536, 3.497, 15.864], [9.829, 7.086, 23.118], [2.83, 5.644, 24.638], [0.884, 10.28, 17.516], [9.756, 4.412, 21.092], [0.598, 6.462, 14.6], [4.72, 0.428, 19.628], [2.829, 3.204, 24.576], [1.073, 3.243, 22.626], [9.829, 0.398, 24.645], [2.828, 1.832, 23.107], [8.077, 3.243, 22.623], [7.821, 3.506, 19.232], [9.828, 5.644, 24.638], [1.079, 5.968, 22.824], [3.306, 5.841, 14.546], [1.078, 8.494, 22.636], [4.707, 1.024, 17.697], [1.078, 9.75, 24.219], [6.328, 7.086, 23.117], [6.326, 3.201, 24.577], [0.973, 7.963, 20.421], [1.179, 3.903, 14.401], [9.965, 1.541, 20.896], [4.579, 5.968, 22.82], [2.828, 8.456, 24.59], [0.956, 3.06, 19.085], [8.962, 10.181, 14.005], [6.165, 7.313, 17.608], [4.323, 10.128, 16.33], [8.405, 1.226, 17.056], [8.964, 6.457, 14.718], [7.688, 0.632, 13.26], [5.223, 3.46, 13.495], [6.376, 1.968, 21.047], [8.486, 8.644, 14.19], [2.757, 2.141, 20.973], [9.103, 0.32, 15.615], [5.582, 1.819, 15.852], [1.494, 5.231, 16.904], [9.254, 5.137, 16.558], [2.77, 3.669, 17.892], [7.19, 6.716, 16.417], [3.33, 4.622, 20.006], [10.311, 10.131, 12.856], [5.102, 3.3, 15.263], [9.512, 1.24, 18.37], [8.218, 2.786, 16.594], [1.682, 5.261, 15.05], [4.476, 8.221, 14.292], [1.075, 8.725, 17.004], [4.855, 2.945, 18.451]]}, "structure_after_r2SCAN": {"cell_angstrom": [10.5, 10.5, 30.0], "elements": "Si O O O O O Si Si Si O O Si O O O O Si O Si O O Si Si O O O Si O O Si O O Si Si O Si O Si O O Si Si Si O O O O O Si O O O O O O O O O Si O O O Si O Si O Si O O O Si O Hf Hf Hf O O O O O O O O O O O O Hf Hf Hf O O Hf Hf Hf O Hf Hf O Hf Hf O O O O O Hf O O O Hf Hf O Hf O O O Hf O Hf O O O O O O O O Hf O O O O O O Hf Hf Hf O Hf O O O O O V V O V Y O O O O O O O O O Y O O O V O O V O V O", "tags": "11100010111010010101100000010100011110001100100101010010101101101001010122221122211221111112112221212121112211112111221221111222221221212221112211111111111111111111111111", "positions_angstrom": [[8.289, 5.369, 11.37], [9.082, 5.126, 9.956], [7.019, 8.762, 9.5], [1.648, 9.165, 5.733], [3.771, 7.743, 5.355], [7.476, 1.032, 5.996], [6.695, 0.121, 12.157], [8.667, 5.42, 8.409], [5.71, 4.397, 12.219], [6.698, 8.993, 12.088], [5.201, 0.642, 12.477], [5.131, 8.196, 6.142], [9.105, 8.693, 11.077], [7.151, 5.95, 8.289], [3.136, 3.356, 7.298], [7.664, 8.171, 18.363], [9.757, 3.975, 6.387], [6.375, 5.562, 18.434], [4.71, 3.02, 7.27], [3.483, 1.8, 10.784], [2.514, 3.912, 9.548], [0.182, 9.459, 6.349], [2.316, 7.725, 6.051], [6.136, 0.165, 8.018], [9.752, 8.157, 6.012], [8.655, 4.036, 7.575], [6.038, 0.501, 6.459], [3.003, 9.81, 11.771], [9.465, 2.635, 5.582], [3.933, 3.162, 10.009], [4.958, 1.707, 6.332], [1.26, 6.576, 5.632], [10.224, 6.617, 6.197], [2.718, 8.269, 11.3], [2.769, 8.391, 15.713], [4.082, 0.404, 11.3], [9.096, 5.576, 12.722], [5.891, 5.716, 7.3], [1.317, 1.88, 8.6], [0.708, 3.971, 7.104], [6.283, 10.202, 9.5], [4.418, 8.468, 15.734], [0.189, 0.71, 8.759], [9.818, 6.382, 7.768], [5.485, 5.919, 12.748], [0.458, 9.828, 7.925], [9.933, 0.17, 5.633], [4.778, 10.154, 10.056], [9.016, 1.282, 6.35], [10.589, 7.628, 16.61], [6.062, 6.858, 6.126], [10.57, 0.267, 10.304], [9.345, 1.273, 7.97], [4.539, 5.926, 8.192], [3.493, 7.699, 9.998], [2.402, 7.455, 7.662], [7.4, 6.689, 11.038], [9.585, 5.311, 5.459], [10.483, 9.468, 11.274], [4.604, 4.136, 11.082], [4.741, 8.423, 7.713], [3.131, 7.254, 12.465], [7.568, 8.243, 10.931], [5.104, 2.772, 8.815], [4.286, 6.732, 13.462], [5.697, 9.625, 5.636], [1.774, 3.389, 8.169], [3.277, 1.26, 18.031], [5.662, 4.224, 6.701], [7.172, 4.201, 11.569], [3.788, 7.325, 8.468], [7.088, 0.611, 10.634], [5.166, 4.234, 24.145], [8.666, 9.486, 24.163], [6.916, 1.569, 23.048], [8.666, 0.454, 22.771], [5.289, 7.77, 19.372], [6.466, 4.307, 20.756], [6.918, 8.192, 24.532], [5.167, 2.981, 22.56], [8.67, 8.235, 22.578], [5.074, 7.377, 16.749], [7.51, 0.672, 17.899], [6.914, 5.381, 24.578], [6.913, 0.135, 24.584], [3.518, 7.029, 20.99], [8.168, 9.938, 20.341], [1.689, 3.94, 20.667], [5.288, 5.897, 20.26], [8.723, 1.276, 20.034], [7.229, 6.716, 20.926], [5.166, 0.453, 22.763], [8.036, 4.391, 17.471], [1.662, 0.767, 19.261], [5.165, 9.488, 24.16], [1.666, 0.455, 22.764], [1.666, 4.235, 24.15], [8.534, 4.812, 20.632], [5.168, 8.233, 22.577], [4.603, 9.129, 20.539], [8.664, 4.233, 24.149], [9.112, 5.779, 18.899], [3.416, 0.138, 24.581], [6.71, 4.206, 15.92], [10.254, 6.919, 21.061], [1.457, 5.682, 19.579], [3.418, 6.824, 23.057], [10.412, 2.942, 24.524], [2.124, 7.568, 18.215], [2.677, 9.563, 20.141], [5.245, 2.605, 20.401], [10.929, 5.946, 17.782], [10.419, 8.194, 24.534], [8.767, 8.153, 20.146], [10.589, 8.794, 19.49], [1.116, 8.345, 11.061], [8.666, 5.709, 22.765], [10.415, 1.572, 23.052], [4.067, 3.382, 15.833], [10.417, 6.825, 23.058], [3.418, 5.382, 24.578], [1.431, 10.095, 17.496], [10.325, 4.17, 21.058], [0.924, 6.115, 14.49], [5.276, 0.155, 19.536], [3.417, 2.942, 24.516], [1.661, 2.982, 22.566], [10.417, 0.137, 24.585], [3.416, 1.571, 23.047], [8.665, 2.982, 22.563], [8.39, 3.284, 19.198], [10.416, 5.382, 24.578], [1.668, 5.706, 22.764], [3.626, 5.687, 14.49], [1.666, 8.232, 22.576], [5.255, 0.814, 17.622], [1.666, 9.488, 24.159], [6.917, 6.824, 23.057], [6.915, 2.94, 24.517], [1.535, 7.694, 20.338], [1.682, 3.578, 14.328], [10.571, 1.26, 20.836], [5.167, 5.707, 22.76], [3.416, 8.194, 24.53], [1.529, 2.844, 19.064], [9.13, 10.055, 13.966], [6.611, 7.102, 17.578], [4.874, 9.868, 16.316], [8.917, 1.034, 17.029], [9.306, 6.323, 14.683], [7.826, 0.513, 13.272], [5.585, 3.337, 13.442], [6.945, 1.695, 20.984], [8.701, 8.499, 14.135], [3.356, 1.844, 20.909], [9.485, 0.12, 15.568], [6.057, 1.621, 15.758], [1.91, 4.94, 16.828], [9.687, 4.982, 16.507], [3.318, 3.492, 17.859], [7.616, 6.551, 16.354], [3.894, 4.376, 19.978], [10.46, 10.069, 12.829], [5.601, 3.127, 15.201], [10.048, 1.029, 18.328], [8.736, 2.597, 16.572], [2.06, 4.977, 14.976], [4.882, 8.035, 14.244], [1.556, 8.538, 16.958], [5.426, 2.732, 18.395]]}, "run_times": ["melt and quench of 2 cells with the learned potential PET-MAD, 64 runs (170 atoms): 2,615 to 6,395 s each on 4 vCPUs (AMD EPYC, Intel Xeon).", "r²SCAN relaxation, 128 runs (170 atoms): 99 to 728 s each on 16 vCPUs (AMD EPYC, Intel Xeon).", "HSE06 single point, 4 runs (170 atoms): 606 to 1,028 s each on 16 vCPUs (AMD EPYC, Intel Xeon)."]}